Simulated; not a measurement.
{"formula": "BaMg2Sn2", "space_group": "P4/nmm", "property": "Seebeck coefficient against doping and temperature", "of": {"carriers": "electrons"}, "method": {"name": "Boltzmann equation at a constant relaxation time, on r²SCAN's bands with spin–orbit coupling", "program": "The DFT code and BoltzTraP2 26.3.1", "known_error": "In our tests on six undoped semimetals at 300 K, it had the wrong sign in four, and missed the measured coefficients by 9 to 177 μV/K. In later tests with the DFT code on ScAs and WSi₂, whose bands overlap by over 1 eV, it had the right signs, and missed their small coefficients by up to 7 μV/K. Our only test on a doped crystal whose bands overlap by over 0.1 eV in r²SCAN was Cu₃SbSe₄, which is really a semiconductor, and there it missed measured coefficients by up to 340 μV/K. Our checks add no k-points between the lines that a note describes, so a value can occasionally be off by several times what they show, above all where many bands cross near an edge, as in a supercell."}, "notes": ["Each mass is that of one parabolic band with as many electrons and the same conductivity or Seebeck coefficient. Those are of the electrons alone, and count the undoped crystal's own among them. The Seebeck mass is null where no such band was found.", "While one sign of carrier conducts, the coefficient depends on how the relaxation time changes with energy, and not on its length. The second set of values has scattering in proportion to the density of states, which in doped crystals missed measurements by more, nearly always falling short, and sometimes had the wrong sign. Among undoped semimetals it had the measured sign in CoSi, NbP, NbAs, TaAs and ScAs, but on r²SCAN's bands not in Fe₂VAl.", "The highest power factor is sought among the dopings of 10¹⁷ to 10²¹ per cm³ that give the coefficient the carriers' own sign, and leave the Fermi level within 0.5 eV of the overlap.", "Doping only moves the Fermi level in the static crystal's bands, which is crude at 10²¹ per cm³. Phonon drag and polarons are left out, and whether the crystal can be so doped or so heated isn't calculated."], "caution": "Some of these results are doubtful; see the notes after them.", "values": {"net_doping_per_cm3": [1e+18, 1e+19, 1e+20, 1e+21], "seebeck_coefficient_microvolt_per_K": {"300 K": [3, 3, 3, 0], "600 K": [3, 3, 3, 0], "900 K": [-1, -1, 0, 2]}, "seebeck_coefficient_with_scattering_by_density_of_states_microvolt_per_K": {"300 K": [-1, -1, 4, -6], "600 K": [2, 2, 4, 1], "900 K": [-2, -2, 0, 9]}, "seebeck_coefficient_by_axis_microvolt_per_K": {"a": {"300 K": [3, 3, 3, -1], "600 K": [2, 2, 2, 0], "900 K": [-1, -1, 0, 2]}, "c": {"300 K": [12, 12, 11, 24], "600 K": [22, 22, 21, 15], "900 K": [28, 27, 25, -22]}}, "conductivity_over_relaxation_time_1e18_per_ohm_m_s": {"300 K": [180, 180, 180, 170], "600 K": [180, 180, 180, 170], "900 K": [180, 180, 180, 170]}, "conductivity_over_relaxation_time_by_axis_1e18_per_ohm_m_s": {"a": {"300 K": [260, 260, 260, 250], "600 K": [260, 260, 260, 260], "900 K": [260, 260, 260, 260]}, "c": {"300 K": [7.0, 7.0, 6.8, 5.5], "600 K": [7.1, 7.1, 6.9, 5.5], "900 K": [7.3, 7.3, 7.1, 6.3]}}, "undoped_seebeck_coefficient_microvolt_per_K": {"300 K": 3, "600 K": 3, "900 K": -1}, "undoped_seebeck_coefficient_with_scattering_by_density_of_states_microvolt_per_K": {"300 K": -1, "600 K": 2, "900 K": -2}, "undoped_seebeck_coefficient_by_axis_microvolt_per_K": {"a": {"300 K": 3, "600 K": 2, "900 K": -1}, "c": {"300 K": 12, "600 K": 22, "900 K": 28}}, "undoped_conductivity_over_relaxation_time_1e18_per_ohm_m_s": {"300 K": 180, "600 K": 180, "900 K": 180}, "undoped_conductivity_over_relaxation_time_by_axis_1e18_per_ohm_m_s": {"a": {"300 K": 260, "600 K": 260, "900 K": 260}, "c": {"300 K": 7.0, "600 K": 7.1, "900 K": 7.3}}, "undoped_carriers_of_each_sign_per_cm3": {"300 K": 6.7e+20, "600 K": 6.7e+20, "900 K": 7e+20}, "fermi_level_above_the_conduction_band_bottom_eV": {"300 K": [0.38, 0.38, 0.4, 0.54], "600 K": [0.38, 0.38, 0.4, 0.54], "900 K": [0.38, 0.38, 0.39, 0.54]}, "conductivity_mass_in_electron_masses": {"300 K": [0.13, 0.13, 0.13, 0.19], "600 K": [0.13, 0.13, 0.14, 0.2], "900 K": [0.14, 0.14, 0.14, 0.22]}, "seebeck_mass_in_electron_masses": {"300 K": [null, null, null, 0.24], "600 K": [0.15, 0.15, 0.15, 0.18], "900 K": [0.22, 0.22, 0.21, 0.15]}, "highest_power_factor_over_relaxation_time_1e10_W_per_m_K2_s": {"300 K": null, "600 K": null, "900 K": null}, "doping_at_that_power_factor_per_cm3": {"300 K": null, "600 K": null, "900 K": null}, "seebeck_coefficient_at_that_power_factor_microvolt_per_K": {"300 K": null, "600 K": null, "900 K": null}, "overlap_of_these_bands_eV": 0.58}, "structure": {"origin_choice": 2, "cell": {"a": 4.918, "c": 24.321}, "sites": [["Ba", "2c", 0.25, 0.25, 0.1287], ["Ba", "2c", 0.25, 0.25, 0.6205], ["Mg", "2a", 0.75, 0.25, 0], ["Mg", "2c", 0.25, 0.25, 0.4342], ["Mg", "4f", 0.75, 0.25, 0.2519], ["Sn", "2b", 0.75, 0.25, 0.5], ["Sn", "2c", 0.25, 0.25, 0.3179], ["Sn", "2c", 0.25, 0.25, 0.8151], ["Sn", "2c", 0.25, 0.25, 0.9341]], "relaxed_in": "r²SCAN", "starting_structure": "a calculated one from the Materials Project"}, "ground_state": {"method": "r²SCAN", "program": "dft", "energy_above_hull_meV_per_atom": 0, "magnetic_order": "none"}, "notes_on_the_results": {"notes": ["The undoped crystal's own electrons and holes change the coefficient by 10 μV/K or more up to 10²⁰ per cm³ at 300 K, up to 10²⁰ at 600 K and up to 10²¹ at 900 K, and the second set's often at heavier doping and lower temperature too. Those values, of which some even have their sign reversed, hang on the overlap, and on giving electrons and holes the same relaxation time. r²SCAN can close a real gap. HSE06 gives these bands no gap.", "The bands have an overlap of 0.58 eV, against an overlap of 0.63 eV without spin–orbit coupling. A narrow gap or an overlap can change much with the method, and these results with it.", "The sums count the calculated bands' states within 1.2 eV of the band edges, with BoltzTraP2's limit on the Fermi function's argument (fd._FD_XMAX) set to 60. For the second set, our script finds the mean squared velocity at each energy in bins of 0.005 meV, on up to eight randomly shifted k-meshes.", "BoltzTraP2 interpolated the bands from 1,737 k-points that symmetry leaves distinct, and misses further points near the edges by about 4 meV. The crystal's lattice planes lie up to 24.3 Å apart, so each k-point near a band edge was put on a line of 16 across the zone, at right angles to those planes. As a check, the sums were repeated with lines of half as many, and with a Fourier series that is smoother from one line to the next, and on a coarser mesh of the interpolated bands, each time with other random shifts. That changes the given tables of Seebeck coefficients and conductivities by 5% or less, with a coefficient's size taken as at least 86 μV/K and at most 500. Any that it changes by over 5%, or doesn't give, is null, as is an axis's coefficient wherever its conductivity is. So is any mass or power factor that rests on one, or itself changes by over 10%, or whose best doping isn't settled.", "If the real crystal has a gap, even HSE06 may leave it too narrow or closed, since the structure was relaxed without one, which can move the bonds that set it.", "The undoped values hang on the overlap, and the coefficient above all on the assumption that electrons and holes have the same relaxation time. At 300 K the two sets disagree even in its sign, so the bands alone don't settle it.", "The values without an axis are for grains of all orientations side by side. It can conduct under 5% as well along c as it does at best, so the coefficient there is of little use, and a few carriers of the other sign can set it."]}, "run_times": {"this_property": ["r²SCAN+SOC single point with band energies, 5 runs (20 atoms, 98 k-points): from 35 s (bands at 15 k-points) to 2.7 min (bands at 120 k-points) on 16 vCPUs (AMD EPYC), summing to 9.8 min.", "r²SCAN+SOC single point with band energies, 8 runs (20 atoms, 98 k-points): from 2.0 min (bands at 87 k-points) to 9.2 min (bands at 167 k-points) on 16 vCPUs (Intel Xeon), summing to 33 min.", "BoltzTraP2, band interpolation and Boltzmann transport, 4 runs (20 atoms, 18 bands): from 15 s (929 irreducible k-points) to 80 s (1,737 irreducible k-points) on 4 vCPUs (Intel Xeon), summing to 3.5 min.", "Together these used 12 vCPU-hours."]}}